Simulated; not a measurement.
{"formula": "Cs2CuScBr6", "space_group": "Fm-3m", "property": "refractive index and optical absorption", "method": {"name": "r²SCAN+rVV10 by independent particles, moved to HSE06's gap, without excitons, local fields, phonons or spin–orbit coupling", "program": "dft", "known_error": "In our tests on 54 crystals with direct gaps over 1.2 eV, it missed the refractive index measured below the gap by 3% on average, while Abbe numbers were about a quarter too high, and absorption near the edge was often only half the measured."}, "notes": ["The onsets share the error of HSE06's gap. In our tests on 80 compounds of Cu or Ag, HSE06 missed the measured gap by 0.35 eV on average, and was usually too narrow.", "The remaining notes are on the crystal's structure and ground state.", "r²SCAN binds monovalent Cu in halides too weakly against divalent Cu and the metal, by 0.3 to 0.5 eV for each Cu atom in our tests against measurement. So it makes the real CuCl, CuBr and CuI unstable, and halides with less Cu too stable.", "r²SCAN+rVV10 puts Cu's and Ag's filled d levels too high, so such a compound's gap is typically 1 to 2 eV too narrow, and can close."], "values": {"refractive_index_at_long_wavelengths": 1.95, "electronic_permittivity": 3.8, "refractive_index_at_589_nm": 2.01, "abbe_number": 19, "onset_of_direct_absorption_at_1_per_μm_eV": 3.62, "onset_above_band_gap_eV": 0.13, "onset_of_direct_absorption_at_10_per_μm_eV": 3.7, "direct_absorption_at_589_nm_per_μm": 0, "efficiency_of_an_ideal_solar_cell_0.5_μm_thick_by_direct_absorption_percent": 0.8}, "structure": {"cell": {"a": 10.643}, "sites": [["Cs", "8c", 0.25, 0.25, 0.25], ["Cu", "4a", 0, 0, 0], ["Sc", "4b", 0.5, 0.5, 0.5], ["Br", "24e", 0.2504, 0, 0]], "relaxed_in": "r²SCAN+rVV10", "starting_structure": "a calculated one from the Open Quantum Materials Database"}, "ground_state": {"method": "r²SCAN+rVV10", "program": "dft", "energy_above_hull_meV_per_atom": 32, "magnetic_order": "none"}, "notes_on_the_results": {"notes": ["Every transition is moved up by 1.53 eV, which makes the least direct gap 3.62 eV, as in HSE06. The band gap in HSE06 is 3.48 eV, and without phonons nothing is absorbed between the two.", "The transition across r²SCAN+rVV10's least direct gap, at L, is weak: its Kane energy 2|p|²/m is 0.15 eV, as a mean over polarisations. That is summed over the 2 transitions within about 0.03 eV of the lowest. The first transition at that point whose mean Kane energy is 1 eV or more lies 1.14 eV higher. But absorption is strong just above that gap, so the transition across the least direct gap doesn't describe the edge.", "Up to 11 eV, the mean ε₂, smoothed by 0.1 eV, has 6 peaks, of which the lowest in energy and the most prominent are 0.74 at 3.7 eV, 3.3 at 4.3 eV, 4.5 at 5.7 eV and 4.7 at 9.4 eV."]}, "run_times": {"this_property": ["HSE06 single point with band energies (10 atoms, 3×3×3 k-mesh, bands at 3 k-points): 19 s on 16 vCPUs (Intel Xeon).", "r²SCAN+rVV10 single point with independent-particle optics (10 atoms, 4×4×4 k-mesh, 104 bands, k·p interpolation between the k-points): 43 s on 4 vCPUs (Intel Xeon).", "r²SCAN+rVV10 single point with independent-particle optics (10 atoms, 4×4×4 k-mesh, 1 k-point for the optics, 25 empty bands): 21 s on 4 vCPUs (Intel Xeon).", "Together these used 9.3 vCPU-minutes."]}}